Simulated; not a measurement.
{"formula": "PbZrO3", "space_group": "Pbam", "property": "a dopant's or impurity's charge states, levels and formation energy", "of": {"defect": "interstitial C"}, "series": ["Guests between the atoms in PbZrO3 (Pbam)", "C between the atoms in different crystals"], "results": {"r²SCAN": {"method": {"name": "r²SCAN supercell at one k-point, searched from several starting structures in PBEsol, with more supplied afterwards, corrected for its size, and set against HSE06's band edges, with the energies of the states that are stable or nearly so from a larger supercell of 160 atoms", "program": "VASP 6.6.1 for the supercells and the alignment of the band edges, and our DFT code for the host's permittivities, gap in HSE06 and competing phases, with our own scripts for the search, the relaxations and the size correction", "known_error": "As it's run here, against 10 measured levels of interstitials (all in Si or Ge), this method was 0.08 eV off on average, or 7% of the gap (18% at worst), where guessing mid-gap is 27% off. Any that it didn't find in the gap (2) count as at its edge. That passed our mark. The tests of the method as it's run here weren't blind: the calculation, and our rules for which values count, were refined after results on those cases had been seen, though nothing was fitted to them. Formation energies were checked only for 8 interstitial 3d metals in Si, and were 0.43 eV (16%) from measured ones on average, and mostly too low.", "formation_energies": "They are VASP's, all lowered by 0.23 eV, which is our DFT code's difference from it on single points at a charge of +4, each with its own elements. That is because VASP's PAW files here are lighter. At a charge of −2 the shifted energy still lies about 0.20 eV below our DFT code's."}, "values": {"host_band_gap_in_HSE06_eV": 3.85, "stable_charges": [4, -2, -4], "further_charges_may_be_stable": true, "transition_levels": [{"charges": "+4/-2", "above_valence_band_eV": 2.47, "below_conduction_band_eV": 1.38}, {"charges": "-2/-4", "above_valence_band_eV": 2.9, "below_conduction_band_eV": 0.96}], "formation_energy_with_fermi_level_at_valence_band_top_eV": {"+4": -5.45, "+3": -2.56, "+1": 2.55, "0": 4.62, "-1": 6.9, "-2": 9.37, "-4": 15.16}, "formation_energy_with_fermi_level_in_mid_gap_eV": 2.26, "growth_for_these_energies": {"favours_the_defect": "most", "chemical_potentials_from_elements_at_0_K_eV": {"C": -0.09}, "in_equilibrium_with": ["the phases into which the crystal would decompose, in its place", "elemental Pb", "solid PbO from the Materials Project", "solid Pb₂O(CO₃) from the Materials Project"]}, "capture_of_a_carrier": {"charge_before": -2, "captures": "hole", "zero_phonon_line_eV": 2.47, "relaxation_energy_eV": 0.75, "mean_phonon_energy_meV": 64, "huang_rhys_factor": 11.7, "classical_barrier_to_nonradiative_capture_eV": 0.99, "emission_peak_if_radiative_eV": 1.72, "emission_width_at_300_K_eV": 0.56}}, "bader_charges": {"method": "Bader's partition of r²SCAN's density in our DFT code, on VASP's structures and spins, in units of e. They are usually much smaller than formal charges.", "by_the_cell's_charge": {"+4": {"guest": 2.28, "nearest_neighbours": [{"element": "O", "count": 3, "mean_charge": -1.31, "in_the_perfect_crystal": -1.35}]}, "−2": {"guest": -0.77, "nearest_neighbours": [{"element": "O", "count": 1, "mean_charge": -1.2, "in_the_perfect_crystal": -1.35}]}, "−4": {"guest": -1.78, "nearest_neighbours": [{"element": "Pb", "count": 4, "mean_charge": 1.19, "in_the_perfect_crystal": 1.38}, {"element": "Zr", "count": 2, "mean_charge": 2.53, "in_the_perfect_crystal": 2.67}]}}}, "second_code": {"method": "Our DFT code repeated the stable states in r²SCAN as single points on VASP's structures and spins, with its own PAW files and its own energies of the elements. It then searched each for a lower electronic state, with the spin free and the atoms held. The structures, the band edges, any change in a larger supercell and any hydrogen-like estimate are taken from the first calculation, so those aren't checked.", "levels_above_valence_band": {"(+4/−2)": {"VASP_eV": 2.47, "dft_eV": 2.5, "difference_as_percent_of_the_gap": 0.9}, "(−2/−4)": {"VASP_eV": 2.9, "dft_eV": 2.88, "difference_as_percent_of_the_gap": -0.3}}, "formation_energy_from_the_elements_in_mid_gap": {"VASP_eV": 2.4, "dft_eV": 2.17, "difference_as_percent": -9.6}, "search_by_charge": {"+4": "It found no state more than 0.05 eV lower.", "−2": "It found no state more than 0.05 eV lower.", "−4": "It found no state more than 0.05 eV lower."}}, "g0w0": {"method": "Our DFT code ran G₀W₀ from r²SCAN, without spin–orbit coupling, on the host's own cell, with a k-mesh of 3×2×2, and on the defect's closed shells, with the supercell's 80 sites and one k-point. A closed shell's quasiparticle gives the level with the atoms held, and our own code corrects that for the cell's size, taking its charge as a point. VASP's energy of the relaxation that follows is added where an electron leaves, and subtracted where one arrives. A level that takes several electrons at once is the mean of its steps. These levels weren't converged in the cell's size or checked against measurements, and a d or f level can depend strongly on the functional from which G₀W₀ starts.", "host's_gap_eV": 4.21, "levels": {"(+4/−2)": {"r²SCAN's_level_as_percent_of_HSE06's_gap": 64, "doubt": "Our DFT code warned of this quasiparticle, or it mixes several of r²SCAN's orbitals.", "G₀W₀'s_level_above_its_valence_band_eV": 2.67, "as_percent_of_its_gap": 63, "steps": [{"from_charge": 4, "to_charge": 3, "G₀W₀'s_level_with_the_atoms_held_eV": 4.62, "r²SCAN's_relaxation_energy_eV": 1.25, "change_in_a_larger_supercell_eV": -0.07}, {"from_charge": 2, "to_charge": 3, "G₀W₀'s_level_with_the_atoms_held_eV": 0.57, "r²SCAN's_relaxation_energy_eV": 1.76, "change_in_a_larger_supercell_eV": -0.07}, {"from_charge": 2, "to_charge": 1, "G₀W₀'s_level_with_the_atoms_held_eV": 4.09, "r²SCAN's_relaxation_energy_eV": 0.78, "change_in_a_larger_supercell_eV": -0.12}, {"from_charge": 0, "to_charge": 1, "G₀W₀'s_level_with_the_atoms_held_eV": 1.17, "r²SCAN's_relaxation_energy_eV": 1.05, "change_in_a_larger_supercell_eV": 0.01}, {"from_charge": 0, "to_charge": -1, "G₀W₀'s_level_with_the_atoms_held_eV": 3.45, "r²SCAN's_relaxation_energy_eV": 0.95, "change_in_a_larger_supercell_eV": 0.01}, {"from_charge": -2, "to_charge": -1, "G₀W₀'s_level_with_the_atoms_held_eV": 1.8, "r²SCAN's_relaxation_energy_eV": 0.75, "change_in_a_larger_supercell_eV": -0.03}]}}}}, "HSE06": {"method": {"name": "HSE06 supercell at one k-point, with the atoms relaxed from where r²SCAN left them after a search in PBEsol, and from the structures that were supplied afterwards, and corrected for its size, with r²SCAN's changes of energy in a larger supercell of 160 atoms", "program": "Our DFT code, after the semilocal runs in VASP 6.6.1, with our own scripts for the search, the relaxations and the size correction", "known_error": "As it's run here, against 9 measured levels of interstitials (all in Si or Ge), this method was 0.13 eV off on average, or 12% of the gap (28% at worst), where guessing mid-gap is 26% off. Any that it didn't find in the gap (2) count as at its edge. That missed our pass mark, since it lacked over a fifth of the levels. It gave no value for 1 more. The tests of the method as it's run here weren't blind: the calculation, and our rules for which values count, were refined after results on those cases had been seen, though nothing was fitted to them."}, "values": {"host_band_gap_eV": 3.93, "stable_charges": [4, -2, -4], "further_charges_may_be_stable": true, "transition_levels": [{"charges": "+4/-2", "above_valence_band_eV": 2.58, "below_conduction_band_eV": 1.35}, {"charges": "-2/-4", "above_valence_band_eV": 2.91, "below_conduction_band_eV": 1.01}]}}, "DD-RSH-CAM": {"method": {"name": "DD-RSH-CAM supercell at one k-point, with the atoms relaxed from where r²SCAN left them after a search in PBEsol, and from the structures that were supplied afterwards, and corrected for its size, with r²SCAN's changes of energy in a larger supercell of 160 atoms", "program": "Our DFT code, after the semilocal runs in VASP 6.6.1, with our own scripts for the search, the relaxations and the size correction", "known_error": "As it's run here, against 9 measured levels of interstitials (all in Si or Ge), this method was 0.23 eV off on average, or 20% of the gap (54% at worst), and mostly too high, where guessing mid-gap is 26% off. Any that it didn't find in the gap (2) count as at its edge. That missed our pass mark, since it lacked over a fifth of the levels. It gave no value for 1 more. The tests of the method as it's run here weren't blind: the calculation, and our rules for which values count, were refined after results on those cases had been seen, though nothing was fitted to them."}, "values": {"stable_charges": null, "transition_levels": null}}}, "formation_energy_from_the_elements_in_mid_gap": {"about": "The guest comes from its element at 0 K, and any atom that it replaces returns to its own, so no compound limits their chemical potentials. The Fermi level is in the middle of HSE06's gap, and each method has its own lowest charge there. The elements have r²SCAN's structures and magnetic orders in each method, but for weak moments and moves worth under 0.05 eV, and any change that r²SCAN found in a larger supercell is added in each. Unless it's noted otherwise, the r²SCAN and rev-vdW-DF2 values are VASP's, shifted by our DFT code's difference from it on single points in r²SCAN. The HSE06 value comes from the same code and supercells as its levels, with no dispersion forces. The rev-vdW-DF2 value comes from single points in VASP on r²SCAN's structures and spins, at each charge within 0.5 eV of the lowest in r²SCAN. HSE06's and rev-vdW-DF2's formation energies haven't been checked against measurements. The shift of VASP's values is 0.23 eV downwards.", "r²SCAN": {"program": "VASP, shifted towards our DFT code", "charge": 4, "energy_eV": 2.17}, "HSE06": {"program": "our DFT code", "charge": 4, "energy_eV": 1.86, "by_charge_with_fermi_level_at_valence_band_top_eV": {"+4": -5.99, "−2": 9.48, "−4": 15.31}}, "rev-vdW-DF2": {"program": "VASP, shifted towards our DFT code", "charge": 4, "energy_eV": 2.37}, "agreement": {"on_the_sign": "they agree", "spread_eV": 0.51, "spread_as_percent_of_the_mean_size": 24}}, "explaining_quantities": {"about": "These are for the first supercell, and the charges that came out stable, except those whose energy is only an estimate. Each functional relaxes from the last one's structure, and stops once it's predicted to gain under 8 meV more (16 in r²SCAN, after its first step), so distances may be a few hundredths of an Å off its own minimum, or still the last one's. One k-point can split bonds that should be equal, by as much as 6% for a soft centre in a narrow gap, and so a splitting of that size doesn't show a real distortion. A guest's move off its site may be false too. Orbitals are Kohn–Sham ones at the supercell's one k-point, which misses the band edges, and count from that functional's own valence-band top with no correction for the cell's charge, so they aren't transition levels. The nearest atoms needn't all be bonded.", "host_band_edges_on_r²SCAN's_structure_with_the_mean_potentials_aligned": {"r²SCAN": {"valence_band_top_eV": 0.0, "conduction_band_bottom_eV": 3.27}, "HSE06": {"valence_band_top_eV": -0.44, "conduction_band_bottom_eV": 3.41}}, "host_static_permittivity_in_r²SCAN_principal_values": [45.6, 101.4, 156.6], "r²SCAN": {"moments_and_shares": "within VASP's atomic spheres", "by_charge": {"+4": {"nearest_atoms_Å": {"O": [1.29, 1.29, 1.31], "Pb": [2.76]}, "largest_move_of_a_host_atom_Å": 0.99, "the_cell's_moment_μB": 0, "highest_filled_orbital": {"eV": -0.19, "percent_on_the_guest": 0}, "lowest_empty_orbital": {"eV": 3.59, "percent_on_the_guest": 22}}, "-2": {"nearest_atoms_Å": {"O": [1.47], "Zr": [2.25, 2.25], "Pb": [2.29]}, "largest_move_of_a_host_atom_Å": 1.03, "the_cell's_moment_μB": 0, "highest_filled_orbital": {"eV": 1.65, "percent_on_the_guest": 25}, "lowest_empty_orbital": {"eV": 3.83, "percent_on_the_guest": 0}}, "-4": {"nearest_atoms_Å": {"Zr": [2.23, 2.24], "Pb": [2.49, 2.53, 2.58, 2.63]}, "largest_move_of_a_host_atom_Å": 3.31, "the_cell's_moment_μB": 0, "highest_filled_orbital": {"eV": 0.76, "percent_on_the_guest": 24}, "lowest_empty_orbital": {"eV": 3.69, "percent_on_the_guest": 0}}}}, "HSE06": {"moments_and_shares": "Hirshfeld's and Voronoi's, in our DFT code", "by_charge": {"+4": {"nearest_atoms_Å": {"O": [1.27, 1.28, 1.29], "Pb": [2.77]}, "largest_move_of_a_host_atom_Å": 1.03, "the_cell's_moment_μB": 0, "highest_filled_orbital": {"eV": -0.24, "percent_on_the_guest": 0}, "lowest_empty_orbital": {"eV": 4.38, "percent_on_the_guest": 1}}, "-2": {"nearest_atoms_Å": {"O": [1.45], "Zr": [2.23, 2.23], "Pb": [2.27]}, "largest_move_of_a_host_atom_Å": 1.02, "the_cell's_moment_μB": 0, "highest_filled_orbital": {"eV": 1.72, "percent_on_the_guest": 33}, "lowest_empty_orbital": {"eV": 4.47, "percent_on_the_guest": 1}}, "-4": {"nearest_atoms_Å": {"Zr": [2.25, 2.25], "Pb": [2.47, 2.49, 2.55, 2.6]}, "largest_move_of_a_host_atom_Å": 3.31, "the_cell's_moment_μB": 0, "highest_filled_orbital": {"eV": 0.84, "percent_on_the_guest": 35}, "lowest_empty_orbital": {"eV": 4.33, "percent_on_the_guest": 2}}}}, "DD-RSH-CAM": {"moments_and_shares": "Hirshfeld's and Voronoi's, in our DFT code", "by_charge": {"+4": {"is_settled": false, "nearest_atoms_Å": {"O": [1.26, 1.26, 1.29], "Pb": [2.8]}, "largest_move_of_a_host_atom_Å": 1.11, "the_cell's_moment_μB": 0, "highest_filled_orbital": {"eV": -0.3, "percent_on_the_guest": 0}, "lowest_empty_orbital": {"eV": 4.93, "percent_on_the_guest": 1}}, "-2": {"is_settled": false, "nearest_atoms_Å": {"O": [1.43], "Zr": [2.23, 2.23], "Pb": [2.27]}, "largest_move_of_a_host_atom_Å": 0.92, "the_cell's_moment_μB": 0, "highest_filled_orbital": {"eV": 1.8, "percent_on_the_guest": 33}, "lowest_empty_orbital": {"eV": 4.95, "percent_on_the_guest": 1}}, "-4": {"is_settled": false, "nearest_atoms_Å": {"Zr": [2.26, 2.26], "Pb": [2.46, 2.49, 2.53, 2.62]}, "largest_move_of_a_host_atom_Å": 3.32, "the_cell's_moment_μB": 0, "highest_filled_orbital": {"eV": 0.93, "percent_on_the_guest": 36}, "lowest_empty_orbital": {"eV": 4.91, "percent_on_the_guest": 2}}}}}, "structure": {"host": {"relaxed_in": "r²SCAN", "relaxed_by": "our DFT code", "cell": {"a": 5.916, "b": 11.826, "c": 8.22}, "sites": [["Pb", "4g", 0.2027, 0.1301, 0], ["Pb", "4h", 0.1936, 0.1242, 0.5], ["Zr", "8i", 0.2397, 0.3762, 0.2504], ["O", "4e", 0, 0, 0.2963], ["O", "4f", 0, 0.5, 0.2687], ["O", "4g", 0.1987, 0.9032, 0], ["O", "4h", 0.2235, 0.8446, 0.5], ["O", "8i", 0.0328, 0.2382, 0.2205]], "starting_structure": "a measured one from the Crystallography Open Database"}, "defect_in_r²SCAN": {"supercell_vectors_Å": [[-5.916, 0.0, 8.22], [5.916, 0.0, 8.22], [0.0, 11.826, 0.0]], "the_16_nearest_atoms_from_the_guest_by_charge_Å": {"+4": [["O", 0.37, 0.44, 1.15], ["O", 0.37, 0.43, -1.15], ["O", -0.88, -0.97, 0.0], ["Pb", 2.41, -1.36, 0.01], ["Pb", -1.65, 2.25, -0.01], ["Zr", -1.32, -1.08, -2.22], ["Zr", -1.32, -1.08, 2.22], ["O", -2.58, 0.52, -1.86], ["O", -2.58, 0.53, 1.87], ["O", 2.11, 2.5, 0.0], ["O", 0.35, -2.34, 2.33], ["O", 0.35, -2.34, -2.33], ["Zr", 1.92, 2.06, 2.0], ["Zr", 1.92, 2.06, -2.0], ["O", 3.33, 0.52, 1.77], ["O", 3.33, 0.52, -1.77]], "-2": [["O", 1.09, -0.99, 0.0], ["Zr", 0.55, -0.68, 2.07], ["Zr", 0.55, -0.68, -2.07], ["Pb", -2.16, -0.76, 0.0], ["Pb", 0.43, 2.28, -0.01], ["O", -2.09, 1.95, 0.0], ["O", -1.01, 0.73, 2.63], ["O", -1.0, 0.73, -2.64], ["O", -1.06, -2.15, 1.74], ["O", -1.07, -2.14, -1.75], ["O", 2.0, 0.79, 2.27], ["O", 2.0, 0.79, -2.28], ["Pb", 0.77, -3.51, 0.01], ["O", 1.8, -2.44, 2.11], ["O", 1.8, -2.44, -2.12], ["Zr", -2.45, 2.22, 2.06]], "-4": [["Zr", 1.61, 1.55, 0.11], ["Zr", -1.57, -1.58, -0.19], ["Pb", -1.29, 1.27, 1.71], ["Pb", -1.08, 1.3, -1.88], ["Pb", 1.39, -1.11, -1.87], ["Pb", 1.39, -1.3, 1.81], ["O", 1.31, 1.36, -2.29], ["O", -1.29, -1.51, -2.28], ["O", -0.03, 2.99, -0.57], ["O", 3.01, 0.06, -0.51], ["O", 0.72, 2.37, 1.89], ["O", -3.11, -0.1, -0.38], ["O", 2.44, 0.76, 1.9], ["O", -1.89, -1.82, 1.83], ["O", -0.22, -3.19, -0.22], ["O", -0.11, 0.03, 3.38]]}}}, "notes": {"on all the methods": ["The perfect crystal gains by a distortion that a defect or a carrier set off in another calculation, so it is probably unstable at 0 K. These numbers count from the undistorted form, and a state whose cell has taken up that distortion comes out too low.", "Charges from +4 to −4 were calculated, in a supercell of 80 atoms whose images lie 10.1 Å apart. There, at one mean-value k-point, away from Γ, VASP relaxed 178 defect structures with PBEsol, and then, with r²SCAN, the best at each charge that the defect held. A relaxation stops, often at its first step in the second functional, once it is predicted to gain under 4 meV more in the first or 8 meV in the second (16 after its first step), and that gain is counted. One that runs out of steps may have up to 50 meV left. The size correction (after Kumagai and Oba) uses a static permittivity of 46 to 157 by axis. Of the structures in PBEsol, 72 began from random places, at charges of +4, +3, +2, 0, −1 and −2, and one of these came to no usable end. Where PBEsol left other forms near the best there, the lowest few were relaxed in r²SCAN too. Last, twelve in PBEsol began from the best structure of a nearby charge. That stage, with its finds carried to nearby charges, lowered the first supercell's own state by 0.11 eV at +2 and 0.12 eV at 0. Since the first supercell's size can decide between close structures, two more of them, at charges of +4 and −1, were relaxed in r²SCAN in a larger one too. No clearly lower state came of that. After all that, two more structures were supplied, since other runs of ours suggested a lower state or a further stable charge. At −3 and −4 there were two that we had reached by relaxations, at this charge or others, from a starting structure with the guest in a host atom's place and that atom beside it. Each was relaxed in r²SCAN in the first supercell and, if it was sound there, in the larger one, which decides. At −3 and −4 it gave the only state that the defect holds by itself in r²SCAN. This study's search in PBEsol hadn't reached −3 and −4. Each form that we had reached so was also tried in PBEsol at any nearby charge where it seemed promising, and only the best were supplied.", "But for what was supplied, only its likeliest places and some random ones were calculated, so a lower one may have been missed.", "A guest that takes a host atom's site, and leaves that atom between the others, can count as this defect too, but the search often misses such forms. The values aren't compared with those of the two as separate defects, which may cost less.", "At a charge of −4 it has in effect taken one O's site in the first supercell, so the atom without a site is the host's.", "Every value leaves out spin–orbit coupling, which in r²SCAN narrows the host's gap by 0.29 eV (9%).", "The host was relaxed with its symmetry kept. On a coarser k-mesh that both codes took, VASP's gap with the supercell's PAW files differs from our DFT code's in HSE06 by +0.016 eV (+0.4%), and in DD-RSH-CAM by +0.048 eV (+1.1%). The conduction-band bottom is set by our DFT code's gap, so depths below it from VASP's cells would change by as much against VASP's own.", "DD-RSH-CAM's share of exact exchange comes from the electronic permittivity in r²SCAN, and wasn't made self-consistent. Fitted to the screening in the random-phase approximation on r²SCAN's bands, its inverse range is 1.36 Å⁻¹.", "The search can still miss a lower structure. In 91 settled defects of a random sample, twelve further random starting structures at each charge that they held lowered the least energy at some Fermi level by over 0.1 eV in 11, in r²SCAN's first supercell. The median of those falls was 0.4 eV (17% of the gap), and the largest 1.9 eV. Counting unstable charges too, 27 of 424 states fell by over 0.1 eV. This record's values include no such further random structures.", "At a charge of +2 and 0, the stage with random starts replaced the search's earlier state, for a gain of under 0.5 eV. That earlier state didn't go on to any larger supercell or hybrid, where it could be the lower. ", "To scale any error here, 0.1 eV is 2.6% of this crystal's gap in HSE06. The tests and other runs of ours that the methods' notes cite mostly used earlier builds of the programs."], "on r²SCAN": ["Aligned by the mean electrostatic potential, HSE06's valence-band top lies 0.45 eV below r²SCAN's, and its conduction-band bottom 0.14 eV above r²SCAN's, whose gap is 3.27 eV with the supercell's settings. Unless it is said below, a deep level stays put while those edges move, so its depth changes by that edge's shift.", "With r²SCAN, VASP also relaxed the states that are stable or nearly so in a larger supercell, of 160 atoms whose images lie 14.4 Å apart, and corrected them likewise. That changed their energies by +0.28 eV at +4, +0.21 eV at +3, +0.14 eV at +2, +0.02 eV at +1, +0.03 eV at 0, +0.03 eV at −1, 0.00 eV at −2, +0.07 eV at −3 and 0.00 eV at −4. The results include those changes, while the structures and the relaxation that follows a capture are the first cell's. Any other charge takes the change of the nearest one that was repeated. Counting from the valence-band top, the first cell alone gave (+4/−2) at 2.52 eV; (−2/−4) at 2.90 eV. A still larger cell might move the formation energy by up to as much again, either way.", "The level (+4/−2) takes more than one electron at once (negative U), and there the charge +3 lies 0.42 eV higher, +2 lies 0.15 eV higher, +1 lies 0.59 eV higher, 0 lies 0.19 eV higher and −1 lies 0.00 eV higher. The level (−2/−4) takes more than one electron at once (negative U), and there the charge −3 lies 1.28 eV higher.", "At a charge of +4, it has 3 O at 1.29 to 1.31 Å, and one Pb atom has moved 1.0 Å away from it. At a charge of −2, it has 1 O at 1.47 Å, and one O atom has moved 1.0 Å away from it. At a charge of −4, it has 2 Zr at 2.23 Å and 4 Pb at 2.49 to 2.63 Å, and one O atom has moved 3.3 Å away from it.", "At a charge of +2 it or the atoms near it can rearrange, but the best such structure that was found misses being stable by 0.15 eV where it comes nearest: it has 2 O at 1.33 Å, and 2 Pb atoms have moved 0.6 to 0.7 Å away from it.", "These energies put the crystal 34 meV per atom above its competing phases of other formulas, so it is taken as level with them, which narrows the chemical potentials' range or fixes them. From its element at 0 K, whatever else that would form, it costs 0.09 eV less.", "At a charge of −2 the defect can capture a hole from the valence-band top, which frees 2.47 eV. The atoms then move, by 3.3 amu^½ Å in mass-weighted distance, and give 0.75 eV to phonons, so the emission peaks at 1.72 eV. Of that relaxation, 0.31 eV is the correction for the cell's size, mostly for the ions' polarisation beyond it. The motion and its forces are only those within the cell. By the forces that set off that motion, the phonons' mean energy is 64 meV, and so the Huang–Rhys factor is 12. That makes the band 0.51 eV wide at half its height in the cold, and 0.56 eV at 300 K. The two states' parabolas cross 0.99 eV up, which is the classical barrier to capture without light. Any error in HSE06's gap passes into these energies. This capture is at the level (−1/−2), 2.47 eV above the valence-band top and 1.39 eV below the conduction-band bottom. That isn't among the levels above, since the state at a charge of −1 misses being stable by 0.00 eV where it comes nearest. In that state, with one unpaired electron and 51% of the atoms' spin on one C and one O, it has 1 O at 1.38 Å, and one O atom has moved 1.0 Å away from it. Stiff modes rule the phonons' mean energy, so the Huang–Rhys factor is a lower bound. The hole is taken from its band's edge, though by this method it first traps itself in this crystal, by perhaps 0.29 eV, which would lower the zero-phonon line by as much. In our tests of an earlier version of this method in GaN, emission peaks were 0.15 to 0.9 eV too low, or 4 to 26% of its gap.", "The study stops at a charge of −4, though the defect may have room for more electrons. So a level may be missing, and the formation energy too high where the Fermi level is high.", "With the Fermi level at the valence-band top, the formation energy is 13.54 eV at a charge of −3. By these runs that charge is never stable.", "O₂ is taken as no richer than at 1000 K and 1 bar, and all else is at 0 K. With the Fermi level less than 1.36 eV above the valence-band top, or less than 0.06 eV below the conduction-band bottom, its energy is below zero, so it would form until it had pushed the Fermi level back.", "In such a compound of Pb, HSE06's gap may be too wide as well as too narrow, and the levels' depths err with it. The edges' error also passes into the formation energies of charged states, and of those with a shallow or localised carrier.", "The chemical potentials rest on energies at 0 K in r²SCAN, by our DFT code, of the elements, the host and any competing phases, each relaxed within its symmetry and searched for lower magnetic states in small cells. Those phases were picked from lists of known and predicted crystals by earlier calculations and learned potentials' estimates, so one may have been missed. Unmeasured cells that seem to be only the host with a little of the guest weren't counted.", "Only the nearest neighbours are listed, so longer bonds may be left out."], "on HSE06": ["Our DFT code then relaxed the perfect cell and ten of the defect's structures in HSE06, on the same lattice. The perfect cell's atoms moved by up to 0.05 Å, which gained 0.08 eV, and the defect's structures were given the same moves beforehand. The valence-band top and the gap of 3.92 eV are HSE06's by our DFT code for the crystal's own cell, whose atoms were relaxed likewise, but on a k-mesh and with its symmetry kept. That widened the gap by 0.07 eV.", "At each structure's end our DFT code searched for a lower electronic state, with the net spin free. The atoms were held in that search, so it can miss a state that is lower only once they have moved. For the states that count it found none more than 0.03 eV lower.", "Last, this hybrid relaxed the defect straight from each supplied structure. At −3 and −4 that gave the state that counts, whose gain on relaxing is from there.", "With r²SCAN, VASP also relaxed the states that are stable or nearly so in a larger supercell, of 160 atoms whose images lie 14.4 Å apart, and corrected them likewise. That changed their energies by +0.28 eV at +4, +0.21 eV at +3, +0.14 eV at +2, +0.02 eV at +1, +0.03 eV at 0, +0.03 eV at −1, 0.00 eV at −2, +0.07 eV at −3 and 0.00 eV at −4. HSE06 wasn't run in that cell, and its energies at those charges are given the same changes. Any other charge takes the change of the nearest one that was repeated.", "As the Fermi level rises through the gap, the defect's charge goes from +4 to −2, then −4. (+4/−2) lies 2.58 eV above the valence-band top and 1.35 eV below the conduction-band bottom. It takes more than one electron at once (negative U), and there the charge +3 lies 0.61 eV higher, +2 lies 0.28 eV higher, +1 lies 0.80 eV higher, 0 lies 0.40 eV higher and −1 lies 0.17 eV higher. (−2/−4) lies 2.91 eV above the valence-band top and 1.01 eV below the conduction-band bottom. It takes more than one electron at once (negative U), and there the charge −3 lies 1.38 eV higher.", "Counting from the valence-band top, the study from r²SCAN's energies, in HSE06's gap of 3.85 eV on r²SCAN's structure, has (+4/−2) at 2.47 eV; (−2/−4) at 2.90 eV.", "At a charge of +4, it has 3 O at 1.28 Å, and one Pb atom has moved 1.0 Å away from it. At a charge of −2, it has 1 O at 1.45 Å, and one O atom has moved 1.0 Å away from it. At a charge of −4, it has 2 Zr at 2.25 Å and 4 Pb at 2.47 to 2.60 Å, and one O atom has moved 3.3 Å away from it.", "At a charge of +2 it can rearrange, but the best such structure that was found misses being stable by 0.28 eV where it comes nearest: it has 2 O at 1.31 Å, and 2 Pb atoms have moved 0.6 to 0.7 Å away from it.", "The defect's own relaxation in HSE06 gained 0.11 eV at +4, 0.09 eV at +3, 0.06 eV at +2, 0.04 eV at +1, 0.05 eV at 0, 0.07 eV at −1, 0.07 eV at −2, 0.10 eV at −3 and 0.09 eV at −4.", "The following capture's numbers are only for information, and aren't settled, since one of its two states isn't counted as stable. At a charge of −2 the defect can capture a hole from the valence-band top, which frees 2.40 eV. The atoms then move, by 3.7 amu^½ Å in mass-weighted distance, and give 0.80 eV to phonons, so the emission peaks at 1.60 eV. Of that relaxation, 0.31 eV is the correction for the cell's size, mostly for the ions' polarisation beyond it. The motion and its forces are only those within the cell. By the forces that set off that motion, the phonons' mean energy is 68 meV, and so the Huang–Rhys factor is 12. That makes the band 0.55 eV wide at half its height in the cold, and 0.59 eV at 300 K. The two states' parabolas cross 0.80 eV up, which is the classical barrier to capture without light. Any error in HSE06's gap passes into these energies. This capture is at the level (−1/−2), 2.40 eV above the valence-band top and 1.52 eV below the conduction-band bottom. That isn't among the levels above, since the state at a charge of −1 misses being stable by 0.17 eV where it comes nearest. In that state, with one unpaired electron and 64% of the atoms' spin on one C, one O and one Pb, it has 1 O at 1.36 Å, and one O atom has moved 1.0 Å away from it.", "The study stops at a charge of −4, though the defect may have room for more electrons. So a level may be missing where the Fermi level is high.", "In such a compound of Pb, HSE06's gap may be too wide as well as too narrow, and the levels' depths err with it.", "Only the nearest neighbours are listed, so longer bonds may be left out."], "on DD-RSH-CAM": ["Our DFT code then relaxed the perfect cell and ten of the defect's structures in DD-RSH-CAM, on the same lattice. The perfect cell's atoms moved by up to 0.17 Å, which gained 0.35 eV, and the defect's structures were given the same moves beforehand. The valence-band top and the gap of 4.42 eV are DD-RSH-CAM's by our DFT code for the crystal's own cell, whose atoms were relaxed likewise, but on a k-mesh and with its symmetry kept. That widened the gap by 0.08 eV. DD-RSH-CAM's share of exact exchange falls from 100% at short range to 18% at long range, which is the inverse of the crystal's electronic permittivity, and is half way between at 0.4 Å. Where a band edge is made of d levels whose shell isn't full, DD-RSH-CAM's gap can be far too wide: by 1 to 3 eV in the monoxides from MnO to NiO (Liu et al., 2020, J. Phys.: Condens. Matter 32, 015502). In our tests it is 0.7 eV too wide in TiO₂, whose shell is empty, and in LiCoO₂, whose cobalt has no moment, it is 6.5 eV where HSE06 gives 4.2.", "At each structure's end our DFT code searched for a lower electronic state, with the net spin free. The atoms were held in that search, so it can miss a state that is lower only once they have moved. For the states that count it found none more than 0.03 eV lower.", "Last, this hybrid relaxed the defect straight from each supplied structure. At −3 and −4 that gave the state that counts, whose gain on relaxing is from there.", "With r²SCAN, VASP also relaxed the states that are stable or nearly so in a larger supercell, of 160 atoms whose images lie 14.4 Å apart, and corrected them likewise. That changed their energies by +0.28 eV at +4, +0.21 eV at +3, +0.14 eV at +2, +0.02 eV at +1, +0.03 eV at 0, +0.03 eV at −1, 0.00 eV at −2, +0.07 eV at −3 and 0.00 eV at −4. DD-RSH-CAM wasn't run in that cell, and its energies at those charges are given the same changes. Any other charge takes the change of the nearest one that was repeated.", "Its levels in DD-RSH-CAM aren't settled, since the perfect crystal itself gains 0.34 eV in that hybrid, on r²SCAN's lattice, by the distortion that the defect sets off.", "Counting from the valence-band top, the study from r²SCAN's energies, in HSE06's gap of 3.9 eV, has (+4/−2) at 2.47 eV; (−2/−4) at 2.90 eV. That puts (+4/−2) 1.39 eV and (−2/−4) 0.96 eV below HSE06's conduction-band bottom.", "These further numbers aren't settled. By DD-RSH-CAM's own states, at +4, +3, +2, +1, 0, −1, −2, −3 and −4, (+4/−2) lies 1.43 eV below the conduction-band bottom, and (−2/−4) lies 1.28 eV below the conduction-band bottom."]}, "run_times": ["HSE06 single point, with a search for lower states, in our DFT code, 2 runs (80 to 81 atoms): 651 to 677 s each on 8 vCPUs (AMD EPYC, Intel Xeon).", "HSE06 relaxation, with a search for lower states, in our DFT code, 9 runs (80 to 81 atoms): 564 to 7,466 s each on 8 vCPUs (AMD EPYC, Intel Xeon).", "HSE06 band edges of the host in our DFT code (40 atoms): 43 s on 16 vCPUs (AMD EPYC).", "HSE06 relaxation of the host's own cell in our DFT code (40 atoms): 519 s on 8 vCPUs (Intel Xeon).", "HSE06 band edges of the host in our DFT code (40 atoms): 272 s on 8 vCPUs (Intel Xeon).", "DD-RSH-CAM single point, with a search for lower states, in our DFT code (80 atoms): 1,486 s on 8 vCPUs (Intel Xeon).", "DD-RSH-CAM relaxation, with a search for lower states, in our DFT code, 10 runs (80 to 81 atoms): 1,609 to 10,024 s each on 8 vCPUs (AMD EPYC, Intel Xeon).", "DD-RSH-CAM band edges of the host in our DFT code (40 atoms): 105 s on 16 vCPUs (AMD EPYC).", "DD-RSH-CAM relaxation of the host's own cell in our DFT code (40 atoms): 431 s on 8 vCPUs (AMD EPYC).", "DD-RSH-CAM band edges of the host in our DFT code (40 atoms): 444 s on 8 vCPUs (Intel Xeon).", "HSE06 relaxation, with a search for lower states, in our DFT code, 2 runs (81 atoms): 27 to 53 s each on one H100.", "DD-RSH-CAM relaxation, with a search for lower states, in our DFT code, 3 runs (80 to 81 atoms): 49 to 110 s each on one H100.", "HSE06 single point of a reference in our DFT code (4 atoms): 24 s on 8 vCPUs (AMD EPYC).", "r²SCAN single point, with a search for lower states, in our DFT code, 4 runs (80 to 81 atoms): 95 to 183 s each on 8 vCPUs (AMD EPYC 9755, Intel Xeon).", "r²SCAN single point of a reference in our DFT code (4 atoms): 4 s on 8 vCPUs (AMD EPYC).", "G₀W₀ of the host in our DFT code (40 atoms): 79 s on 16 vCPUs (AMD EPYC).", "G₀W₀ of a doped supercell in our DFT code, 4 runs (81 atoms): 97 to 1,084 s each on 16 vCPUs (Intel Xeon)."]}